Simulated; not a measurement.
{"formula": "MgCdTe2", "space_group": "Amm2", "property": "dielectric response", "method": {"name": "r²SCAN perturbation theory for the field, and r²SCAN+rVV10 finite displacements for the vibrations, at 0 K", "program": "dft", "known_error": "In our tests against measurements, in r²SCAN, electronic permittivities of main-group and closed-shell compounds were typically 4% too high (65 crystals), and static ones under 20 were 4% off (85, mostly measured at room temperature)."}, "notes": ["The indices and the reflectance, at normal incidence, hold well below the gap and above the vibrations, and the polarisability is by Clausius and Mossotti's relation. A single permittivity is a mean over directions, and the single index and the reflectance follow from the mean electronic permittivity. The principal indices are listed lowest first, and the birefringence is their spread.", "Tensors have x along a and y in the plane of a and b, and a Born tensor is that of the atom at its site's listed position, with a row for each direction of the field. An element's sites are numbered in the structure's order.", "The listed frequencies are harmonic, at Γ and transverse, with each degenerate set given once. Stability away from Γ wasn't calculated.", "The static permittivity is for a cell that keeps its shape, so it leaves out any part from a piezoelectric strain.", "The values leave out spin–orbit coupling.", "The remaining notes are on the crystal's structure and ground state.", "The gap in r²SCAN+rVV10 is typically 20 to 30% too narrow, by our tests.", "With spin–orbit coupling a gap in r²SCAN+rVV10 is usually too narrow, so it needn't be nearer the real one than the gap without."], "caution": "The crystal's structure or ground state is in some doubt; see the notes after the results.", "values": {"static_permittivity": 8.5, "electronic_permittivity": 5.93, "ionic_permittivity": 2.57, "refractive_index": 2.44, "principal_refractive_indices": [2.363, 2.441, 2.5], "birefringence": 0.137, "reflectance_below_the_gap": 0.175, "electronic_polarisability_Å3_per_formula_unit": 20.2, "static_permittivity_tensor": [[9.4, 0, 0], [0, 8.9, 0], [0, 0, 7.19]], "electronic_permittivity_tensor": [[6.25, 0, 0], [0, 5.96, 0], [0, 0, 5.58]], "born_charges_e": [{"site": "Mg1", "mean": 1.5, "tensor": [[2.06, 0, 0], [0, 1.42, 0], [0, 0, 1.03]]}, {"site": "Mg2", "mean": 1.78, "tensor": [[1.8, 0, 0], [0, 1.31, 0], [0, 0, 2.23]]}, {"site": "Cd", "mean": 2.01, "tensor": [[2.26, 0, 0], [0, 2.22, 0.38], [0, 0.35, 1.55]]}, {"site": "Te1", "mean": -1.99, "tensor": [[-1.94, 0, 0], [0, -2.09, 0], [0, 0, -1.95]]}, {"site": "Te2", "mean": -1.73, "tensor": [[-1.98, 0, 0], [0, -2.11, 0], [0, 0, -1.1]]}, {"site": "Te3", "mean": -1.79, "tensor": [[-2.23, 0, 0], [0, -1.49, 0.2], [0, 0.4, -1.65]]}], "infrared_active_frequencies_cm-1": [23, 37, 54, 56, 65, 103, 110, 117, 122, 128, 141, 146, 148, 210, 229, 239, 256, 259, 272], "permittivity_that_each_adds": [0.0, 0.08, 0.25, 0.0, 0.09, 0.0, 0.15, 0.01, 0.15, 0.07, 0.54, 0.11, 0.28, 0.0, 0.29, 0.15, 0.19, 0.15, 0.05], "other_optical_frequencies_cm-1": [40, 140], "highest_polar_longitudinal_frequency_cm-1": 278}, "structure": {"cell": {"a": 4.646, "b": 9.172, "c": 12.755}, "sites": [["Mg", "2a", 0, 0, 0], ["Mg", "2a", 0, 0, 0.2619], ["Cd", "4e", 0.5, 0.246, 0.5106], ["Te", "2b", 0.5, 0, 0.3804], ["Te", "2b", 0.5, 0, 0.8739], ["Te", "4d", 0, 0.2512, 0.1382]], "relaxed_in": "r²SCAN+rVV10", "starting_structure": "a calculated one from the Alexandria database"}, "ground_state": {"method": "r²SCAN+rVV10", "program": "dft", "energy_above_hull_meV_per_atom": 71, "magnetic_order": "none"}, "notes_on_the_results": {"notes": ["Of the 2.57 that the ions add to the mean permittivity, 0.54 comes from the vibration at 141 cm⁻¹ (kinetic energy 53% Te and 46% Cd), 0.29 from that at 229 cm⁻¹ (84% Mg and 14% Te) and 0.28 from that at 148 cm⁻¹ (57% Te and 41% Cd). The lowest vibration that adds 0.1 or more is at 54 cm⁻¹ (69% Te and 26% Cd), and adds 0.25. The polar vibrations' mean frequency, weighted by what each adds and taken over inverse squares, is 114 cm⁻¹. That leaves out those under 54 cm⁻¹, which together add only 0.08.", "The lowest optical vibration's kinetic energy is 55% Te and 41% Cd, and the highest one's 93% Mg.", "The remaining notes are on the crystal's structure and ground state.", "Another structure of this formula, one from the Materials Project in space group R3m, lies 68 meV per atom below the crystal."]}, "run_times": {"this_property": ["r²SCAN+rVV10 finite-difference Γ-point phonons with their ground state (8 atoms, 54 k-points): 60 s on 16 vCPUs (AMD EPYC).", "r²SCAN DFPT permittivity and Born charges with their ground state (8 atoms, 54 k-points, further k-points of its own for the field's response): 40 s on 16 vCPUs (AMD EPYC).", "Together these used 27 vCPU-minutes."]}}